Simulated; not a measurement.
{"material": "amorphous Ga₀.₈Ba₀.₂O₁.₄ on InAs", "family": "amorphous insulators on silicon, germanium and other cubic channels", "design": {"channel": "InAs", "host": "Ga", "guest": "Ba", "share": 0.2, "nitrogen": 0}, "what": "one periodic stack of amorphous Ga₀.₈Ba₀.₂O₁.₄ and InAs(001), with two interfaces", "formula": "Ba14Ga56In48As40O110", "method": "A stack is periodic, with two abrupt interfaces on InAs(001), and has no native oxide, interlayer, hydrogen or fixed charge. Both of the channel's faces end in In. The insulator has just enough extra anions to take the electrons of the faces' cut bonds. The insulator was melted and quenched between the faces by the learned potential PET-MAD, with every mass set to 25 u, under restraints that keep the channel whole, its back bonds free of anions, the anions apart and the film unpolarised. Then r²SCAN relaxed it for up to about eight steps at one k-point, with the channel's inner planes held, and lined up the two sides by the potentials at their atoms. The insulator's edges are medians over 6 cells of the glass alone, which PET-MAD quenched and r²SCAN relaxed. They are from PBE0 with 1/ε∞ of exact exchange, in one snapshot of PET-MAD's zero-point and 300 K vibrations. The channel's edges are HSE06's at r²SCAN's lattice, with the valence edge raised as spin–orbit coupling raises r²SCAN's. The code is our DFT code, but for the channel's lattice and spin–orbit shift and the glass's ε∞, which are VASP's.", "check_against_measurements": {"summary": "This method failed its check, against internal photoemission from one group on 12 channels and photoemission from seven groups on silicon. Between channels, a change in the insulator's conduction edge over the channel's valence edge was 0.68 eV off (root mean square), where 0.5 was allowed and predicting no change gives 0.70. A change of insulator was 0.69 eV off for electrons, against 0.64, and 0.87 for holes, against 0.92. Without silica, both were about twice as far off as predicting no change. Against internal photoemission, the conduction edges of insulators other than silica lay 0.5 eV too low on silicon, on average, and 0.5 eV too high on germanium. Barriers for holes were 0.7 eV too high on average, and Al₂O₃'s and HfO₂'s on silicon 0.9 to 2.3 eV too high. Nine of the alloy channels weren't compared, SiGe among them. The channel's gap, which the barrier for electrons subtracts, is unchecked, as are the density, the permittivity and the bonds.", "properties": {}}, "caveats": ["The potential feels no long-range field, and it sets where the ions near the interface end up, and so the interface's dipole. Melting eight pairs again in r²SCAN moved their mean barriers by up to 0.7 eV, and the standard errors leave that out.", "A stack has a gap if r²SCAN gives it over 0.3 eV at its one k-point. The others are averaged in, and the mean is unsound if they are the majority.", "By our own rule, a cell is partly crystallised if its cations' strongest Bragg peak is over half a perfect crystal's. Glassy ones have 0.15 to 0.4 of it, and some lie between.", "The hybrid's gaps of these glasses can miss those of real films by about 2 eV either way. Silica's is 9.9 eV against a measured 8.9 (Afanas'ev and Stesmans, 2000)."], "this_stack": {"electron_barrier_ev": 1.466, "hole_barrier_ev": 3.582, "r2scan_gap_at_one_k_point_ev": 1.023}, "mean_of_all_stacks": {"electron_barrier_ev": 1.84, "hole_barrier_ev": 3.207, "percent_with_a_gap": 100.0}, "partly_crystallised": false, "strongest_bragg_peak_of_the_cations": 0.164, "mean_atom_of_the_channel_faces": {"bonds_to_insulator_anions": 2.5, "bonds_to_insulator_cations": 0.375, "bonds_along_the_face": 0.0, "share_with_under_four_bonds": 0.0}, "largest_force_left_ev_angstrom": 0.184, "quench_ps": 13.8, "structure_from_learned_potential": {"lattice_angstrom": [[12.219, 0.0, 0.0], [0.0, 12.219, 0.0], [0.0, 0.0, 35.694]], "sites_fractional": [["In", 0.9641, 0.9646, 0.4398], ["In", 0.2738, 0.2832, 0.435], ["In", 0.9922, 0.534, 0.4283], ["In", 0.2467, 0.7453, 0.4069], ["In", 0.4738, 0.9767, 0.4251], ["In", 0.7863, 0.2942, 0.4255], ["In", 0.4743, 0.4915, 0.4363], ["In", 0.7821, 0.7308, 0.437], ["As", 0.1222, 0.3801, 0.3879], ["As", 0.3691, 0.1316, 0.388], ["As", 0.1042, 0.8843, 0.3836], ["As", 0.3853, 0.6097, 0.3788], ["As", 0.6201, 0.3828, 0.3882], ["As", 0.883, 0.124, 0.3916], ["As", 0.6309, 0.8634, 0.391], ["As", 0.8676, 0.6292, 0.379], ["In", 0.0052, 0.2496, 0.3445], ["In", 0.2476, 0.0038, 0.3433], ["In", 0.9993, 0.752, 0.3394], ["In", 0.2446, 0.4907, 0.3413], ["In", 0.502, 0.2495, 0.344], ["In", 0.7477, 0.999, 0.3465], ["In", 0.5069, 0.7546, 0.3428], ["In", 0.7418, 0.4946, 0.3411], ["As", 0.125, 0.125, 0.2995], ["As", 0.375, 0.375, 0.2995], ["As", 0.125, 0.625, 0.2995], ["As", 0.375, 0.875, 0.2995], ["As", 0.625, 0.125, 0.2995], ["As", 0.875, 0.375, 0.2995], ["As", 0.625, 0.625, 0.2995], ["As", 0.875, 0.875, 0.2995], ["In", 0.0, 0.0, 0.2567], ["In", 0.25, 0.25, 0.2567], ["In", 0.0, 0.5, 0.2567], ["In", 0.25, 0.75, 0.2567], ["In", 0.5, 0.0, 0.2567], ["In", 0.75, 0.25, 0.2567], ["In", 0.5, 0.5, 0.2567], ["In", 0.75, 0.75, 0.2567], ["As", 0.125, 0.375, 0.214], ["As", 0.375, 0.125, 0.214], ["As", 0.125, 0.875, 0.214], ["As", 0.375, 0.625, 0.214], ["As", 0.625, 0.375, 0.214], ["As", 0.875, 0.125, 0.214], ["As", 0.625, 0.875, 0.214], ["As", 0.875, 0.625, 0.214], ["In", 0.0, 0.25, 0.1712], ["In", 0.25, 0.0, 0.1712], ["In", 0.0, 0.75, 0.1712], ["In", 0.25, 0.5, 0.1712], ["In", 0.5, 0.25, 0.1712], ["In", 0.75, 0.0, 0.1712], ["In", 0.5, 0.75, 0.1712], ["In", 0.75, 0.5, 0.1712], ["As", 0.125, 0.125, 0.1284], ["As", 0.375, 0.375, 0.1284], ["As", 0.125, 0.625, 0.1284], ["As", 0.375, 0.875, 0.1284], ["As", 0.625, 0.125, 0.1284], ["As", 0.875, 0.375, 0.1284], ["As", 0.625, 0.625, 0.1284], ["As", 0.875, 0.875, 0.1284], ["In", 0.9958, 0.0053, 0.0868], ["In", 0.2544, 0.2506, 0.0827], ["In", 0.007, 0.4982, 0.0839], ["In", 0.2502, 0.7474, 0.0871], ["In", 0.5052, 0.9992, 0.0825], ["In", 0.7392, 0.2595, 0.0855], ["In", 0.4989, 0.4977, 0.0872], ["In", 0.748, 0.7559, 0.0859], ["As", 0.1407, 0.3862, 0.04], ["As", 0.3937, 0.1359, 0.0365], ["As", 0.1332, 0.885, 0.0476], ["As", 0.3636, 0.6113, 0.0461], ["As", 0.6101, 0.375, 0.042], ["As", 0.8702, 0.1317, 0.0435], ["As", 0.6257, 0.867, 0.0392], ["As", 0.8923, 0.6481, 0.0424], ["In", 0.0142, 0.2478, 0.0062], ["In", 0.2578, 0.0051, 0.0033], ["In", 0.0142, 0.7842, 0.9984], ["In", 0.2926, 0.4909, 0.987], ["In", 0.4841, 0.2642, 0.9788], ["In", 0.7779, 0.9836, 0.0012], ["In", 0.4802, 0.7315, 0.0016], ["In", 0.7267, 0.5395, 0.0166], ["O", 0.5882, 0.093, 0.596], ["O", 0.3677, 0.9861, 0.7824], ["O", 0.928, 0.9906, 0.8327], ["Ba", 0.1762, 0.2666, 0.9249], ["O", 0.4904, 0.2714, 0.4562], ["Ga", 0.0538, 0.0134, 0.9501], ["O", 0.7396, 0.956, 0.7382], ["Ga", 0.0569, 0.7002, 0.7185], ["O", 0.9892, 0.8253, 0.7316], ["O", 0.1095, 0.1202, 0.9832], ["O", 0.8612, 0.2167, 0.6344], ["Ga", 0.5283, 0.9335, 0.5213], ["O", 0.4981, 0.1487, 0.8328], ["Ga", 0.7918, 0.9385, 0.5041], ["O", 0.9686, 0.5005, 0.532], ["O", 0.8732, 0.4545, 0.649], ["O", 0.5729, 0.6134, 0.5503], ["Ga", 0.6833, 0.0812, 0.7541], ["O", 0.3666, 0.0406, 0.6294], ["O", 0.4454, 0.6246, 0.4766], ["Ba", 0.8428, 0.8954, 0.6817], ["Ba", 0.5227, 0.3853, 0.8007], ["Ga", 0.6446, 0.6732, 0.8678], ["Ga", 0.1398, 0.7791, 0.4925], ["Ga", 0.0893, 0.5784, 0.549], ["O", 0.4345, 0.3444, 0.7234], ["O", 0.2838, 0.1914, 0.4858], ["O", 0.4305, 0.7566, 0.8413], ["Ga", 0.2535, 0.8097, 0.9497], ["Ga", 0.4165, 0.1059, 0.8776], ["Ga", 0.2207, 0.8329, 0.6614], ["O", 0.8846, 0.0579, 0.4963], ["O", 0.5594, 0.5226, 0.7463], ["Ga", 0.6047, 0.4255, 0.6347], ["Ga", 0.1054, 0.6049, 0.9215], ["O", 0.6171, 0.6367, 0.8182], ["Ga", 0.9914, 0.3288, 0.8181], ["Ga", 0.4751, 0.6526, 0.8048], ["Ga", 0.8767, 0.1215, 0.8177], ["O", 0.2209, 0.8217, 0.8168], ["Ba", 0.813, 0.898, 0.8996], ["O", 0.1368, 0.0846, 0.8232], ["Ga", 0.6236, 0.2149, 0.5703], ["O", 0.7267, 0.6764, 0.4889], ["O", 0.3811, 0.6144, 0.7015], ["Ga", 0.9095, 0.4336, 0.9387], ["O", 0.0938, 0.5869, 0.6012], ["Ga", 0.2245, 0.5297, 0.4795], ["Ga", 0.2199, 0.2089, 0.8279], ["O", 0.6012, 0.8061, 0.8911], ["O", 0.6252, 0.6373, 0.9822], ["O", 0.6875, 0.5548, 0.6186], ["O", 0.671, 0.9659, 0.5352], ["O", 0.0107, 0.4257, 0.7764], ["O", 0.2934, 0.8443, 0.7055], ["O", 0.8139, 0.8921, 0.4549], ["O", 0.6363, 0.3472, 0.5929], ["O", 0.4031, 0.962, 0.8645], ["O", 0.9646, 0.2676, 0.5179], ["Ga", 0.9058, 0.547, 0.7728], ["O", 0.788, 0.4398, 0.7587], ["Ga", 0.8255, 0.3224, 0.668], ["O", 0.9227, 0.223, 0.7814], ["Ga", 0.041, 0.4139, 0.7252], ["O", 0.9122, 0.2297, 0.8522], ["O", 0.478, 0.4806, 0.6544], ["O", 0.1909, 0.9467, 0.9525], ["O", 0.9383, 0.919, 0.9691], ["O", 0.0512, 0.7109, 0.528], ["Ga", 0.5958, 0.3254, 0.4887], ["O", 0.4741, 0.0292, 0.4848], ["O", 0.4833, 0.1332, 0.9232], ["Ga", 0.7015, 0.3488, 0.9513], ["O", 0.8897, 0.4392, 0.8413], ["Ba", 0.1728, 0.559, 0.8053], ["Ga", 0.341, 0.9326, 0.5949], ["Ga", 0.5889, 0.6259, 0.4989], ["O", 0.031, 0.0833, 0.906], ["O", 0.5265, 0.8023, 0.4982], ["O", 0.7306, 0.0929, 0.8043], ["O", 0.2067, 0.9666, 0.5737], ["O", 0.7244, 0.2119, 0.7284], ["Ga", 0.4324, 0.1746, 0.4908], ["Ga", 0.5109, 0.0653, 0.6414], ["Ga", 0.8029, 0.3313, 0.8624], ["O", 0.1244, 0.7205, 0.956], ["O", 0.9902, 0.8261, 0.6014], ["O", 0.1273, 0.9482, 0.6512], ["Ba", 0.8479, 0.4045, 0.5798], ["O", 0.8004, 0.4427, 0.9751], ["O", 0.3627, 0.8472, 0.4347], ["Ga", 0.8632, 0.1107, 0.5982], ["O", 0.7323, 0.2598, 0.4819], ["O", 0.1955, 0.497, 0.9377], ["Ga", 0.5545, 0.5567, 0.9461], ["Ga", 0.8465, 0.8235, 0.5815], ["O", 0.3232, 0.2344, 0.7863], ["O", 0.3133, 0.7826, 0.9028], ["O", 0.3036, 0.2004, 0.8703], ["O", 0.6965, 0.7936, 0.5958], ["O", 0.5432, 0.1508, 0.7534], ["Ga", 0.9026, 0.5846, 0.8589], ["O", 0.2827, 0.7935, 0.5111], ["O", 0.1847, 0.6602, 0.7426], ["O", 0.5901, 0.9361, 0.6442], ["Ga", 0.3188, 0.7192, 0.733], ["Ba", 0.5297, 0.7453, 0.6636], ["Ga", 0.5761, 0.2504, 0.7079], ["Ga", 0.6461, 0.9465, 0.5934], ["Ga", 0.8931, 0.6867, 0.5144], ["O", 0.413, 0.6034, 0.9583], ["O", 0.8898, 0.4078, 0.4518], ["Ga", 0.836, 0.191, 0.5113], ["O", 0.5932, 0.4725, 0.4808], ["O", 0.8031, 0.9708, 0.6034], ["O", 0.1551, 0.6439, 0.8742], ["Ba", 0.2, 0.1445, 0.6513], ["O", 0.2268, 0.5434, 0.5312], ["O", 0.5644, 0.4064, 0.9507], ["O", 0.8843, 0.6977, 0.649], ["O", 0.4703, 0.906, 0.5688], ["Ga", 0.4566, 0.8358, 0.8848], ["O", 0.7975, 0.6862, 0.8701], ["Ba", 0.3716, 0.6765, 0.56], ["Ga", 0.7958, 0.5804, 0.6569], ["O", 0.1174, 0.7131, 0.6671], ["O", 0.8691, 0.8382, 0.5307], ["O", 0.8386, 0.6551, 0.5645], ["Ga", 0.6455, 0.1523, 0.8426], ["O", 0.0087, 0.0775, 0.5888], ["O", 0.6724, 0.356, 0.6772], ["Ga", 0.47, 0.49, 0.7066], ["O", 0.7955, 0.3651, 0.9111], ["Ga", 0.6909, 0.6499, 0.5772], ["Ba", 0.1651, 0.9766, 0.7569], ["Ga", 0.2916, 0.2783, 0.7342], ["Ga", 0.0176, 0.693, 0.6262], ["O", 0.0, 0.3306, 0.9552], ["O", 0.5711, 0.5707, 0.8956], ["O", 0.076, 0.875, 0.8802], ["O", 0.8009, 0.65, 0.7598], ["O", 0.9306, 0.317, 0.708], ["Ba", 0.8434, 0.8234, 0.7904], ["O", 0.3217, 0.4381, 0.4556], ["O", 0.7787, 0.1869, 0.5601], ["O", 0.675, 0.2993, 0.8406], ["Ba", 0.2323, 0.5297, 0.6604], ["O", 0.964, 0.6294, 0.8137], ["O", 0.3866, 0.5348, 0.8142], ["O", 0.4153, 0.7536, 0.7704], ["Ga", 0.0802, 0.9492, 0.6013], ["O", 0.6985, 0.9826, 0.9516], ["O", 0.3391, 0.3384, 0.967], ["O", 0.6922, 0.6199, 0.6911], ["O", 0.5374, 0.2363, 0.5277], ["O", 0.9318, 0.6676, 0.4644], ["Ba", 0.3575, 0.5521, 0.8887], ["O", 0.1344, 0.3319, 0.8336], ["O", 0.238, 0.1512, 0.7174], ["O", 0.964, 0.5508, 0.9097], ["Ga", 0.834, 0.2993, 0.7488], ["Ga", 0.4301, 0.1179, 0.7864], ["O", 0.6545, 0.2118, 0.9648], ["O", 0.0833, 0.9128, 0.4783], ["Ga", 0.7013, 0.5609, 0.7386], ["Ga", 0.9785, 0.3982, 0.4941], ["O", 0.0975, 0.4534, 0.469], ["O", 0.3599, 0.844, 0.9836], ["O", 0.3171, 0.7988, 0.6224], ["Ga", 0.6298, 0.0986, 0.9302], ["O", 0.1874, 0.6671, 0.4572], ["O", 0.509, 0.1832, 0.6704], ["Ga", 0.3938, 0.7694, 0.4768], ["Ga", 0.1893, 0.7914, 0.866], ["O", 0.9901, 0.5605, 0.7221], ["Ga", 0.0589, 0.0134, 0.8611], ["Ba", 0.1173, 0.0868, 0.5188], ["O", 0.1871, 0.3856, 0.7149], ["Ga", 0.365, 0.8611, 0.8102], ["O", 0.6961, 0.0867, 0.8841]]}, "structure_after_r2scan": {"lattice_angstrom": [[12.219, 0.0, 0.0], [0.0, 12.219, 0.0], [0.0, 0.0, 35.694]], "sites_fractional": [["In", 0.9556, 0.9508, 0.441], ["In", 0.2702, 0.2688, 0.4331], ["In", 0.9884, 0.5217, 0.429], ["In", 0.242, 0.74, 0.4057], ["In", 0.4709, 0.9653, 0.4256], ["In", 0.7869, 0.287, 0.427], ["In", 0.4736, 0.4819, 0.4348], ["In", 0.7732, 0.7145, 0.4359], ["As", 0.1192, 0.3709, 0.3879], ["As", 0.3707, 0.1231, 0.3876], ["As", 0.1015, 0.8829, 0.3842], ["As", 0.3836, 0.6056, 0.3785], ["As", 0.6224, 0.3777, 0.3888], ["As", 0.8809, 0.1165, 0.393], ["As", 0.6292, 0.8578, 0.3912], ["As", 0.8695, 0.6221, 0.3787], ["In", 0.0002, 0.2444, 0.3445], ["In", 0.2454, 0.0007, 0.343], ["In", 0.9977, 0.7501, 0.3397], ["In", 0.2405, 0.4867, 0.3416], ["In", 0.5009, 0.2469, 0.3442], ["In", 0.7445, 0.9961, 0.3468], ["In", 0.504, 0.752, 0.3427], ["In", 0.7403, 0.4921, 0.341], ["As", 0.125, 0.125, 0.2995], ["As", 0.375, 0.375, 0.2995], ["As", 0.125, 0.625, 0.2995], ["As", 0.375, 0.875, 0.2995], ["As", 0.625, 0.125, 0.2995], ["As", 0.875, 0.375, 0.2995], ["As", 0.625, 0.625, 0.2995], ["As", 0.875, 0.875, 0.2995], ["In", 0.0, 0.0, 0.2567], ["In", 0.25, 0.25, 0.2567], ["In", 0.0, 0.5, 0.2567], ["In", 0.25, 0.75, 0.2567], ["In", 0.5, 0.0, 0.2567], ["In", 0.75, 0.25, 0.2567], ["In", 0.5, 0.5, 0.2567], ["In", 0.75, 0.75, 0.2567], ["As", 0.125, 0.375, 0.214], ["As", 0.375, 0.125, 0.214], ["As", 0.125, 0.875, 0.214], ["As", 0.375, 0.625, 0.214], ["As", 0.625, 0.375, 0.214], ["As", 0.875, 0.125, 0.214], ["As", 0.625, 0.875, 0.214], ["As", 0.875, 0.625, 0.214], ["In", 0.0, 0.25, 0.1712], ["In", 0.25, 0.0, 0.1712], ["In", 0.0, 0.75, 0.1712], ["In", 0.25, 0.5, 0.1712], ["In", 0.5, 0.25, 0.1712], ["In", 0.75, 0.0, 0.1712], ["In", 0.5, 0.75, 0.1712], ["In", 0.75, 0.5, 0.1712], ["As", 0.125, 0.125, 0.1284], ["As", 0.375, 0.375, 0.1284], ["As", 0.125, 0.625, 0.1284], ["As", 0.375, 0.875, 0.1284], ["As", 0.625, 0.125, 0.1284], ["As", 0.875, 0.375, 0.1284], ["As", 0.625, 0.625, 0.1284], ["As", 0.875, 0.875, 0.1284], ["In", 0.9949, 0.0061, 0.0861], ["In", 0.2517, 0.2519, 0.0827], ["In", 0.0067, 0.498, 0.0837], ["In", 0.2484, 0.7491, 0.0868], ["In", 0.5027, 0.0007, 0.083], ["In", 0.744, 0.2547, 0.0859], ["In", 0.495, 0.5019, 0.0876], ["In", 0.7479, 0.756, 0.0853], ["As", 0.1426, 0.3917, 0.0392], ["As", 0.3915, 0.1374, 0.0376], ["As", 0.132, 0.8859, 0.0467], ["As", 0.3633, 0.6154, 0.0449], ["As", 0.6191, 0.383, 0.0446], ["As", 0.872, 0.1333, 0.0416], ["As", 0.6248, 0.8706, 0.039], ["As", 0.8951, 0.6507, 0.0415], ["In", 0.0173, 0.2516, 0.005], ["In", 0.2596, 0.0037, 0.0028], ["In", 0.0144, 0.787, 0.9962], ["In", 0.296, 0.5003, 0.9852], ["In", 0.4942, 0.2889, 0.9904], ["In", 0.7763, 0.9852, 0.0003], ["In", 0.4822, 0.737, 0.0009], ["In", 0.7323, 0.5431, 0.0138], ["O", 0.5969, 0.0775, 0.5964], ["O", 0.3635, 0.9855, 0.779], ["O", 0.9218, 0.9958, 0.8331], ["Ba", 0.1929, 0.2626, 0.9274], ["O", 0.4928, 0.2554, 0.4556], ["Ga", 0.0536, 0.017, 0.9493], ["O", 0.7432, 0.9595, 0.7407], ["Ga", 0.064, 0.6978, 0.7172], ["O", 0.9938, 0.8192, 0.7317], ["O", 0.111, 0.1219, 0.9825], ["O", 0.8506, 0.2108, 0.633], ["Ga", 0.5262, 0.9181, 0.5212], ["O", 0.4958, 0.1455, 0.8297], ["Ga", 0.7913, 0.912, 0.506], ["O", 0.0052, 0.4427, 0.5398], ["O", 0.872, 0.4515, 0.6438], ["O", 0.5597, 0.6105, 0.5501], ["Ga", 0.6824, 0.0848, 0.754], ["O", 0.3835, 0.0187, 0.6323], ["O", 0.4291, 0.6124, 0.4757], ["Ba", 0.816, 0.8579, 0.6873], ["Ba", 0.534, 0.3891, 0.7952], ["Ga", 0.6479, 0.6758, 0.8651], ["Ga", 0.1307, 0.7591, 0.4924], ["Ga", 0.1008, 0.5528, 0.548], ["O", 0.4374, 0.3452, 0.7203], ["O", 0.2828, 0.1799, 0.4848], ["O", 0.4171, 0.7433, 0.841], ["Ga", 0.2526, 0.8107, 0.9487], ["Ga", 0.4113, 0.0939, 0.872], ["Ga", 0.2225, 0.8354, 0.6611], ["O", 0.8803, 0.0325, 0.4975], ["O", 0.5717, 0.5253, 0.7389], ["Ga", 0.6037, 0.4178, 0.6311], ["Ga", 0.108, 0.6032, 0.9195], ["O", 0.6171, 0.6381, 0.8159], ["Ga", 0.9894, 0.3317, 0.8164], ["Ga", 0.4742, 0.6523, 0.8036], ["Ga", 0.8743, 0.1257, 0.8163], ["O", 0.2169, 0.8197, 0.814], ["Ba", 0.8102, 0.9058, 0.899], ["O", 0.1295, 0.0863, 0.8201], ["Ga", 0.624, 0.1989, 0.5691], ["O", 0.7069, 0.6685, 0.4861], ["O", 0.3914, 0.6182, 0.6982], ["Ga", 0.9125, 0.4303, 0.9374], ["O", 0.1207, 0.587, 0.5991], ["Ga", 0.2315, 0.5193, 0.4765], ["Ga", 0.2156, 0.2086, 0.8256], ["O", 0.5994, 0.8101, 0.8863], ["O", 0.6312, 0.6459, 0.9812], ["O", 0.6802, 0.5494, 0.6154], ["O", 0.6697, 0.9464, 0.5357], ["O", 0.0085, 0.4283, 0.7745], ["O", 0.2859, 0.8446, 0.7065], ["O", 0.8105, 0.8707, 0.4566], ["O", 0.6283, 0.3333, 0.5907], ["O", 0.4003, 0.9507, 0.8556], ["O", 0.9708, 0.2341, 0.5098], ["Ga", 0.9058, 0.5496, 0.771], ["O", 0.789, 0.4452, 0.7554], ["Ga", 0.8254, 0.3221, 0.6651], ["O", 0.9206, 0.2259, 0.7794], ["Ga", 0.0401, 0.4137, 0.7238], ["O", 0.91, 0.2344, 0.8503], ["O", 0.478, 0.4768, 0.6508], ["O", 0.1877, 0.946, 0.952], ["O", 0.9373, 0.9234, 0.9678], ["O", 0.0455, 0.6794, 0.5267], ["Ga", 0.5928, 0.3133, 0.4887], ["O", 0.4725, 0.0159, 0.4855], ["O", 0.4731, 0.0989, 0.9178], ["Ga", 0.7005, 0.3491, 0.9498], ["O", 0.8859, 0.4424, 0.8394], ["Ba", 0.1778, 0.5566, 0.8031], ["Ga", 0.3473, 0.923, 0.5951], ["Ga", 0.5722, 0.6177, 0.4983], ["O", 0.0349, 0.0853, 0.9046], ["O", 0.5134, 0.7887, 0.4979], ["O", 0.7273, 0.1037, 0.8038], ["O", 0.2185, 0.9768, 0.5753], ["O", 0.7207, 0.2166, 0.7281], ["Ga", 0.4311, 0.1617, 0.49], ["Ga", 0.5271, 0.0489, 0.6427], ["Ga", 0.8, 0.3342, 0.8612], ["O", 0.1255, 0.7185, 0.9544], ["O", 0.0128, 0.8282, 0.5964], ["O", 0.1393, 0.9576, 0.6513], ["Ba", 0.8405, 0.3886, 0.5745], ["O", 0.8048, 0.4373, 0.9747], ["O", 0.3548, 0.8409, 0.4354], ["Ga", 0.8641, 0.1024, 0.5983], ["O", 0.7313, 0.2482, 0.4828], ["O", 0.2028, 0.4981, 0.935], ["Ga", 0.5598, 0.5665, 0.945], ["Ga", 0.8577, 0.8183, 0.5873], ["O", 0.3222, 0.2347, 0.7843], ["O", 0.3104, 0.7886, 0.9014], ["O", 0.2974, 0.1893, 0.8678], ["O", 0.7045, 0.7759, 0.5933], ["O", 0.5409, 0.1496, 0.7508], ["Ga", 0.9049, 0.5859, 0.8577], ["O", 0.2709, 0.782, 0.5122], ["O", 0.1944, 0.647, 0.7372], ["O", 0.6057, 0.9187, 0.6446], ["Ga", 0.326, 0.7191, 0.7307], ["Ba", 0.5333, 0.7223, 0.6499], ["Ga", 0.5765, 0.2487, 0.7054], ["Ga", 0.6529, 0.9302, 0.5917], ["Ga", 0.8891, 0.6691, 0.514], ["O", 0.4176, 0.6133, 0.9562], ["O", 0.8925, 0.3959, 0.4546], ["Ga", 0.8355, 0.1695, 0.5093], ["O", 0.5832, 0.4609, 0.4823], ["O", 0.8089, 0.9592, 0.6044], ["O", 0.1566, 0.6434, 0.8721], ["Ba", 0.239, 0.1477, 0.6481], ["O", 0.2372, 0.5293, 0.528], ["O", 0.57, 0.4188, 0.9534], ["O", 0.8887, 0.696, 0.6308], ["O", 0.4753, 0.891, 0.5698], ["Ga", 0.453, 0.8315, 0.8816], ["O", 0.8007, 0.6909, 0.8668], ["Ba", 0.3593, 0.6627, 0.5608], ["Ga", 0.8007, 0.5811, 0.6473], ["O", 0.1163, 0.7163, 0.6652], ["O", 0.8618, 0.8102, 0.5353], ["O", 0.8244, 0.5944, 0.5534], ["Ga", 0.641, 0.157, 0.8428], ["O", 0.0094, 0.0771, 0.5876], ["O", 0.6714, 0.3548, 0.6744], ["Ga", 0.4742, 0.4895, 0.7028], ["O", 0.7966, 0.364, 0.9101], ["Ga", 0.6909, 0.6367, 0.5707], ["Ba", 0.164, 0.98, 0.7526], ["Ga", 0.293, 0.2789, 0.7333], ["Ga", 0.0379, 0.6948, 0.6202], ["O", 0.0088, 0.3315, 0.953], ["O", 0.5774, 0.575, 0.8944], ["O", 0.072, 0.8745, 0.8764], ["O", 0.8062, 0.6571, 0.7561], ["O", 0.9281, 0.3202, 0.7055], ["Ba", 0.859, 0.8212, 0.7934], ["O", 0.3215, 0.4237, 0.4515], ["O", 0.7791, 0.1712, 0.5586], ["O", 0.6686, 0.3051, 0.8412], ["Ba", 0.2309, 0.5304, 0.6631], ["O", 0.9666, 0.6287, 0.8119], ["O", 0.3914, 0.5283, 0.8102], ["O", 0.4158, 0.7542, 0.7697], ["Ga", 0.0895, 0.9581, 0.6022], ["O", 0.6949, 0.9857, 0.9512], ["O", 0.3485, 0.3455, 0.9703], ["O", 0.7167, 0.6386, 0.6853], ["O", 0.5345, 0.2214, 0.5277], ["O", 0.9205, 0.6503, 0.4646], ["Ba", 0.3631, 0.5557, 0.8863], ["O", 0.1342, 0.3342, 0.8298], ["O", 0.2466, 0.1514, 0.7149], ["O", 0.9652, 0.5501, 0.9082], ["Ga", 0.8333, 0.3029, 0.7466], ["Ga", 0.4274, 0.1162, 0.7832], ["O", 0.6398, 0.2157, 0.962], ["O", 0.0716, 0.8912, 0.4794], ["Ga", 0.7114, 0.5685, 0.7319], ["Ga", 0.9932, 0.3732, 0.4939], ["O", 0.0996, 0.4479, 0.4686], ["O", 0.3562, 0.8456, 0.9837], ["O", 0.3153, 0.7915, 0.6224], ["Ga", 0.6183, 0.0968, 0.9292], ["O", 0.185, 0.6567, 0.4556], ["O", 0.5134, 0.1728, 0.6688], ["Ga", 0.3799, 0.7586, 0.4769], ["Ga", 0.1875, 0.7914, 0.8636], ["O", 0.993, 0.5604, 0.7187], ["Ga", 0.0569, 0.0156, 0.8595], ["Ba", 0.1206, 0.0689, 0.5161], ["O", 0.1869, 0.3832, 0.7153], ["Ga", 0.361, 0.8624, 0.8091], ["O", 0.6947, 0.0945, 0.8841]]}, "definitions": "The barrier for holes is the channel's valence edge less the insulator's, and that for electrons is the insulator's conduction edge less the channel's. By our own rule, the glass's valence edge passes over one filled level for every 20 anions, which in oxides usually puts it 0.2 to 0.7 eV under the highest, and with nitrogen can put it further. Its conduction edge passes over up to as many empty levels that are spread over fewer than ten atoms.", "run_times": ["r²SCAN and HSE06 on the channel's crystal in our DFT code (8 atoms): 52 s on 16 vCPUs (AMD EPYC).", "melt, quench and vibrations of the glass with PET-MAD, 6 runs (120 atoms): 3,152 to 3,788 s each on 4 vCPUs (AMD EPYC).", "r²SCAN relaxation of the glass in our DFT code, 6 runs (120 atoms): 149 to 359 s each on 16 vCPUs (AMD EPYC, Intel Xeon).", "levels of the glass in our DFT code, once with HSE06 and twice with dielectric-dependent PBE0, 6 runs (120 atoms): 638 to 906 s each on 16 vCPUs (AMD EPYC, Intel Xeon).", "melt and quench of the insulator on the channel with PET-MAD, 10 runs (268 atoms): 581 to 1,419 s each on 16 vCPUs (AMD EPYC, Intel Xeon).", "r²SCAN relaxation of the stack in our DFT code, 10 runs (268 atoms): 473 to 859 s each on 16 vCPUs (Intel Xeon)."]}